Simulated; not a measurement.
{"formula": "Zr2RhCu", "space_group": "Amm2", "property": "plasma frequency and Fermi velocity", "method": {"name": "r²SCAN", "program": "The DFT code and BoltzTraP2 26.3.1", "known_error": "In our tests on 28 metals, its plasma frequencies missed the measured ones by 13% in the median and were mostly too high, most of all in the magnets Fe and FeSn, at 1.7 and 2.6 times the measured."}, "notes": ["BoltzTraP2 interpolated the bands from 1120 irreducible k-points. The sums over the Fermi surface are at 300 K, without spin–orbit coupling. The plasma frequency is Drude's, unscreened. All electrons are taken to have one mean free path λ, which isn't calculated. Correlations that make electrons heavier are left out."], "caution": "The crystal's structure or ground state is in some doubt; see the notes after the results.", "values": {"plasma_frequency_eV": 3.38, "rms_fermi_velocity_1e5_m_per_s": 3.05, "resistivity_times_mean_free_path_1e-16_ohm_m2": 14.6, "lowest_plasma_frequency_eV": 3.13, "highest_plasma_frequency_eV": 3.54, "resistivity_times_mean_free_path_along_best_axis_1e-16_ohm_m2": 12.8, "resistivity_times_mean_free_path_along_worst_axis_1e-16_ohm_m2": 17.7}, "structure": {"cell": {"a": 4.192, "b": 3.363, "c": 10.179}, "sites": [["Zr", "2a", 0, 0, 0], ["Zr", "2b", 0.5, 0, 0.2811], ["Rh", "2a", 0, 0, 0.7265], ["Cu", "2b", 0.5, 0, 0.5557]], "relaxed_in": "r²SCAN", "starting_structure": "a calculated one from the Alexandria database"}, "ground_state": {"method": "r²SCAN", "program": "dft", "energy_above_hull_meV_per_atom": 23, "magnetic_order": "none"}, "notes_on_the_results": {"notes": ["The plasma frequency is 3.54 eV along c, 3.46 along b and 3.13 along a, with a root mean square of 3.38. On their own k-mesh, these sums have 0.84 states per eV and atom at the Fermi level.", "The resistivity times λ is 12.8 × 10⁻¹⁶ Ω m² along c, 14.1 along b and 17.7 along a, with a harmonic mean of 14.6.", "The remaining notes are on the crystal's structure and ground state.", "The crystal's relaxation began in space group Pm with 4 atoms in the primitive cell, and ended within 0.03 Å of the higher symmetry of space group Amm2.", "The crystal lies 23 meV per atom above another structure of this formula, one from Alexandria in space group P2_1/m."]}, "run_times": {"this_property": ["r²SCAN single point with band energies, 4 runs (4 atoms, 576 k-points): from 25 s (bands at 320 k-points) to 39 s (bands at 192 k-points) on 4 vCPUs, summing to 2.1 min.", "r²SCAN single point with band energies (4 atoms, 576 k-points, bands at 1,120 k-points): 12 s on 16 vCPUs (AMD EPYC).", "BoltzTraP2, band interpolation and Boltzmann transport, 3 runs (4 atoms, 4 bands): from 4 s (192 irreducible k-points) to 6 s (1,120 irreducible k-points) on 4 vCPUs (AMD EPYC), summing to 15 s.", "Together these used 13 vCPU-minutes."]}}